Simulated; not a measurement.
{"formula": "Sr5Mn5O13", "space_group": "P4/m", "property": "pair of antisites", "of": {"defect": "Mn and Sr on each other's sites", "charge": 0}, "method": {"name": "r²SCAN+U (U = 1.7 eV on Mn) supercell, relaxed in a fixed cell", "program": "dft", "known_error": "It wasn't checked against measurement; in our tests larger cells changed it by up to 0.52 eV, and may change it by more where the two atoms aren't neighbours or leave their sites."}, "notes": ["Two nearby atoms of unlike elements, from among Mn and Sr, were exchanged in an antiferromagnetic supercell of 138 atoms that repeats every 12.2 Å, and all atoms were relaxed in the fixed cell.", "Only the neutral defect was calculated, though in a crystal with a gap a charged one may cost less.", "An element's sites are numbered in the order in which the structure lists them.", "The remaining notes are on the crystal's structure and ground state.", "In our tests on oxides, the gap in r²SCAN with a U missed measured ones by 0.5 eV on average, and was about as often too wide as too narrow.", "r²SCAN+U can choose the wrong magnetic order, or give one to a crystal that really has none."], "caution": "Some of these results are doubtful; see the notes after them.", "structure": {"cell": {"a": 8.622, "c": 3.812}, "sites": [["Sr", "1a", 0, 0, 0], ["Sr", "4j", 0.2177, 0.3846, 0], ["Mn", "1d", 0.5, 0.5, 0.5], ["Mn", "4k", 0.0985, 0.6942, 0.5], ["O", "1c", 0.5, 0.5, 0], ["O", "4j", 0.0877, 0.6677, 0], ["O", "4k", 0.0981, 0.2136, 0.5], ["O", "4k", 0.2901, 0.5728, 0.5]], "relaxed_in": "r²SCAN+U (U = 1.7 eV on Mn)", "starting_structure": "a measured one from the Crystallography Open Database"}, "values": {"energy_to_exchange_two_nearby_atoms_eV": 4.14}, "ground_state": {"method": "r²SCAN+U", "program": "dft", "energy_above_hull_meV_per_atom": 4, "magnetic_order": "antiferromagnetic"}, "notes_on_the_results": {"notes": ["The cheapest pair is Mn2–Sr2 (3.39 Å), whose exchange takes 4.14 eV.", "The mean distance to the atoms that were nearest to each site goes from 1.94 to 2.30 Å with Sr on Mn2's site (5 O, which end at 2.24 to 2.41 Å) and from 2.66 to 2.59 Å with Mn on Sr2's site (10 O, which end at 2.14 to 3.17 Å). Those atoms are each site's nearest before the swap, and needn't be so afterwards. The distances that shorten by 0.4 Å or more, to under 3.6 Å, are 1 O–Sr from 2.95 to 2.54 Å, 2 Mn–O from 2.62 to 2.15 Å, 1 O–Sr from 4.06 to 3.58 Å, 1 Mn–O from 4.00 to 2.83 Å, 1 Mn–O from 4.00 to 3.50 Å, 1 O–O from 3.27 to 2.73 Å and 4 more, which may include new bonds. In all, 2 O move by 0.7 to 1.2 Å.", "The exchanged atoms' moments: Mn +4.2 μB, against −3.2 on its own site. Each is counted in a sphere whose size follows the atom's shortest bond, so part of a change can come from that. It has a net moment of 10.00 μB. The crystal's gap in r²SCAN+U is 1.11 eV, and the swap leaves no level deep in it, and no free electrons or holes. Its filled levels lie up to about 0.2 eV above the valence band.", "With a U, electrons can settle in several states. Those beside the swap weren't fully searched, and no start moved an electron between atoms, so a lower state may have been missed.", "A learned potential (PET-OMat) gave DFT its first guesses. It also pushed the atoms around this pair to look for other minima, and the lowest that it reached in that way led DFT to the same energy as another starting structure. Also relaxed: Mn2–Sr2 (3.40 Å), 0.01 eV higher; Mn2–Sr2 (3.21 Å), 0.19 eV higher; Mn2–Sr2 (3.43 Å), 0.22 eV higher; Mn2–Sr2 (3.44 Å), 0.23 eV higher; another Mn2–Sr2 (3.21 Å), 0.26 eV higher. Further pairs were relaxed only with that potential, which puts Mn2–Sr1 (3.36 Å), Mn2–Sr1 (3.37 Å) and Mn1–Sr1 (6.38 Å) higher, though it can misrank them, but can't rule out Mn1–Sr2 (3.25 Å) and another Mn1–Sr2 (3.25 Å)."]}, "run_times": {"this_property": ["The learned potential PET-OMat, relaxations of a supercell with an antisite pair (138 atoms, 11 defect positions): 2.4 min on 16 vCPUs (Intel Xeon).", "r²SCAN+U relaxation in a fixed cell, 10 runs (138 atoms, 6 k-points, spin-polarised): from 1.9 min (5 steps) to 8.3 min (8 steps) on 16 vCPUs, summing to 47 min.", "r²SCAN+U single point, 11 runs (spin-polarised): from 36 s (46 atoms, 18 k-points) to 3.9 min (138 atoms, 12 k-points) on 16 vCPUs, summing to 25 min.", "Together these used 20 vCPU-hours.", "Its runs, timed or not, include those on the perfect crystal."]}}